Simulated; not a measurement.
{"material": "amorphous Fe₇₁Co₁₈Nb₁₁", "nominal_atomic_percent": {"Co": 18.0, "Fe": 71.0, "Nb": 11.0}, "how_its_cells_were_made": "The learned potential PET-OMat-S 1.0 cooled 4 melts of about 100 atoms (starting temperature 1600 to 1900 K) at 13 to 130 K/ps, with its pressure corrected to DFT's, to 45% of their starting temperature, and then to 300 K in a few ps. VASP, in r²SCAN at one k-point, with collinear spin from a ferromagnetic start, then relaxed each glass's atoms and volume at 0 K. So fast a quench leaves more disorder than a real glass has, and the composition may really crystallise or unmix.", "cell": "Number 4 of 4. One cell's values scatter about the glass's.", "atoms_in_the_cell": {"Co": 19, "Fe": 73, "Nb": 11}, "structure": {"method": "A learned potential's quench, relaxed in r²SCAN by VASP.", "cubic_cell_side_angstrom": 10.851, "positions_angstrom": {"Co": [[4.42, 6.31, 7.06], [5.12, 5.69, 1.91], [5.65, 0.74, 8.22], [4.28, 1.26, 2.14], [6.18, 7.08, 8.54], [2.8, 1.45, 6.69], [6.25, 3.09, 9.98], [3.9, 2.51, 9.0], [0.77, 6.05, 4.31], [5.37, 4.42, 8.09], [2.24, 10.45, 4.92], [10.49, 1.6, 3.01], [1.38, 8.77, 3.5], [7.6, 9.7, 5.18], [3.71, 10.21, 0.59], [4.53, 4.3, 5.29], [8.0, 9.44, 2.9], [3.62, 8.32, 5.39], [6.01, 7.87, 6.16]], "Fe": [[5.68, 8.69, 3.86], [2.64, 1.65, 0.24], [0.4, 4.04, 2.77], [2.09, 8.85, 9.44], [2.49, 7.33, 7.76], [9.22, 5.57, 3.29], [5.77, 9.5, 9.9], [4.02, 3.63, 0.57], [3.65, 1.59, 4.38], [9.58, 1.77, 5.9], [4.1, 7.64, 9.9], [6.86, 9.58, 7.51], [9.31, 4.2, 7.1], [0.43, 0.19, 6.56], [3.17, 6.25, 0.75], [6.84, 4.8, 3.47], [1.67, 3.46, 9.27], [5.02, 1.2, 10.7], [7.65, 4.86, 8.96], [10.48, 7.17, 8.15], [9.03, 6.62, 10.02], [5.35, 5.37, 10.31], [2.44, 9.88, 7.2], [7.68, 7.23, 4.73], [6.74, 7.37, 10.81], [8.94, 0.12, 7.58], [8.57, 2.87, 10.64], [10.32, 4.54, 9.28], [2.3, 2.67, 2.49], [9.77, 2.22, 8.64], [0.74, 2.8, 6.95], [8.17, 9.25, 0.49], [8.51, 8.83, 9.02], [7.07, 7.25, 2.43], [1.81, 0.31, 2.51], [0.05, 9.56, 8.38], [3.63, 10.83, 9.11], [9.82, 8.01, 3.85], [8.61, 0.79, 1.39], [10.31, 10.39, 4.54], [2.82, 6.12, 5.33], [3.21, 5.29, 9.25], [2.18, 3.8, 4.86], [3.14, 3.88, 7.16], [6.07, 2.5, 4.51], [9.73, 6.24, 5.72], [8.28, 3.4, 4.81], [7.21, 1.03, 6.03], [4.87, 8.15, 1.4], [1.3, 10.5, 0.06], [8.18, 6.88, 7.45], [5.08, 2.42, 6.75], [4.58, 3.66, 3.04], [3.23, 7.43, 3.12], [9.27, 8.76, 6.44], [10.6, 8.44, 10.54], [2.2, 8.58, 1.13], [1.63, 4.35, 0.62], [8.89, 3.23, 2.39], [10.57, 3.92, 4.99], [5.13, 6.38, 4.3], [7.48, 2.67, 7.73], [3.76, 9.87, 3.09], [9.19, 7.35, 1.49], [6.14, 10.32, 1.44], [2.74, 5.1, 2.86], [8.3, 0.97, 3.73], [6.0, 0.22, 3.68], [4.49, 8.79, 7.8], [9.85, 0.04, 10.17], [1.11, 1.66, 4.7], [10.04, 4.86, 0.73], [1.21, 6.49, 9.98]], "Nb": [[0.9, 8.25, 5.91], [0.09, 2.17, 0.58], [7.44, 0.64, 9.89], [6.58, 2.32, 1.74], [4.85, 10.56, 5.85], [10.41, 9.9, 1.89], [1.08, 5.32, 7.15], [7.53, 5.07, 0.95], [6.81, 5.08, 6.19], [1.26, 1.0, 8.82], [0.67, 6.66, 1.9]]}}, "density": {"method": "The volume that VASP's r²SCAN gave after the learned potential's quench.", "known_error": "Against 31 measured amorphous metals it was 3% high on average, and its root-mean-square error in a change was 9%.", "g_per_cm3": 8.08}}